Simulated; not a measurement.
{"formula": "Mg8RhAu2", "space_group": "C2/m", "property": "orbital make-up of the electronic states", "method": {"name": "r²SCAN, with Löwdin's projections of the states", "program": "our DFT code", "known_error": "In our tests on 61 crystals, our DFT code and VASP agreed within 0.05 eV on a centre and 1 point on a share nine times in ten, but another choice of orbitals often changes a share by 10 to 60% of itself, and typically moves a centre by 0.1 eV, or by 0.3 for an early metal's d and 0.7 for a metal's p."}, "notes": ["Our DFT code projects the states on free atoms' orbitals, made orthogonal by Löwdin's method, and our own script averages over energy, so counts and shares are approximate.", "A shell's centre is the mean energy of the middle 80% of its filled states, over all its element's atoms, and its marks are the means around their 10% and 90% points. Its count includes its share of the bonds, so a formally empty shell has one too.", "Energies are from the Fermi level, and states are counted down to −12 eV. A shell may have gaps between its marks, so its centre is a mean and needn't be a level. Weight in a distant band can pull a mark far out, and the centre too.", "Densities of states are of both spins, and are converged to about 5%, except beside narrow peaks and in dips. Those at the Fermi level are averaged over about 0.1 eV, so beside a steep edge they take in its tail.", "These states are calculated without spin–orbit coupling, which would split Au 5d."], "caution": "Some of these results are doubtful; see the notes after them.", "values": {"filled_shells": {"Rh 4d": {"electrons_per_atom": 9.1, "centre_eV": -2.13, "lower_mark_eV": -2.9, "upper_mark_eV": -1.2}, "Au 5d": {"electrons_per_atom": 9.8, "centre_eV": -5.25, "lower_mark_eV": -5.6, "upper_mark_eV": -4.7}}, "states_at_the_fermi_level_per_eV_per_atom": 0.35, "mean_states_per_eV_per_atom_in_ranges_from_the_fermi_level": {"−1.5 to 0 eV": 0.37, "−0.3 to 0 eV": 0.35, "0 to 0.3 eV": 0.36, "0 to 1.5 eV": 0.31}, "shares_at_the_fermi_level_percent": {"Rh 4d": 11, "Au 5d": 2, "the rest": 87}, "states_at_the_fermi_level_per_eV_per_atom_of_its_element": {"Rh 4d": 0.42, "Au 5d": 0.035}}, "structure": {"cell": {"a": 15.095, "b": 4.563, "c": 6.55, "beta": 112.22}, "sites": [["Mg", "4i", 0.1036, 0, 0.4326], ["Mg", "4i", 0.1624, 0, 0.9305], ["Mg", "4i", 0.317, 0, 0.7454], ["Mg", "4i", 0.4773, 0, 0.214], ["Rh", "2a", 0, 0, 0], ["Au", "4i", 0.3169, 0, 0.3224]], "relaxed_in": "r²SCAN", "starting_structure": "a calculated one from the Alexandria database"}, "ground_state": {"method": "r²SCAN", "program": "our DFT code", "energy_above_hull_meV_per_atom": 36, "magnetic_order": "none"}, "notes_on_the_results": {"notes": ["Within 1.5 eV of the Fermi level the density of states, per eV and atom and averaged over about 0.1 eV, is highest (0.45) at the lower end of that range. Within 1.5 eV of the Fermi level it is lowest (0.27) at the upper end of that range.", "The rest of the states lies in shells that aren't named, such as most elements' outer s, or in no orbital, as between the atoms. At the Fermi level it is so large that the named shells are a poor description. Most metals' empty p shells aren't projected on, so their neighbours' counts and shares take in part of that weight."]}, "run_times": {"this_property": ["Our DFT code, r²SCAN single point with density of states (11 atoms, 384 k-points, 2,475-point k-mesh for the density of states): 50 s on 16 vCPUs (AMD EPYC)."]}}